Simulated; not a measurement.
{"formula": "Li2AgSn2", "space_group": "I4_1/amd", "property": "relaxed structure and formation energy", "method": {"name": "r²SCAN", "program": "dft", "known_error": "On alloys and other crystals with few anions or none in our tests, it missed measured formation enthalpies by 0.05 eV per atom and volumes by 1.5% on average. Its competing phases and elements may have used one too. Put on one zero, their energies agreed within 0.13 meV per atom in nine of ten, but about one magnetic run in fifty ended in another state."}, "notes": ["A learned potential took the relaxation's first steps, and DFT finished it. No distortion of lower symmetry was looked for, except any that an order of spins or orbitals brings, so the crystal may be unstable against one.", "The values with spin–orbit coupling rest on a further run, with no atom moved. All the others leave it out.", "The hull is built from a list of measured and predicted phases of these elements, in the same method. Most of those were relaxed by a learned potential and then loosely by DFT, which in a few left the potential's cell as it was.", "In our tests the cohesive energies of 22 transition metals missed by 0.4 eV per atom on average, and a compound carries its elements' errors in proportion.", "The states at the Fermi level are averaged over about 0.1 eV.", "The formation energy is relative to bcc Li, fcc Ag and grey Sn.", "Our list of phases has no other structure of this formula, so none was compared.", "r²SCAN puts grey tin, the reference for Sn, about 0.1 eV per atom too far below white tin, the metal (against the real difference in Mehl et al., arXiv:2010.07168). So a metal's formation energy can be about 0.1 eV too high for each Sn atom, as our fit to measured intermetallics also finds, with a wide scatter. That changes its energy above the hull only where elemental Sn is a competing phase."], "structure": {"origin_choice": 2, "cell": {"a": 4.57, "c": 20.14}, "sites": [["Li", "8e", 0, 0.25, 0.0502], ["Ag", "4a", 0, 0.75, 0.125], ["Sn", "8e", 0, 0.25, 0.2035]], "relaxed_in": "r²SCAN", "before_relaxation": {"source": "a calculated one from the Materials Project", "space_group": "I4_1/amd", "origin_choice": 2, "cell": {"a": 4.57, "c": 20.079}, "sites": [["Li", "8e", 0, 0.25, 0.0495], ["Ag", "4a", 0, 0.75, 0.125], ["Sn", "8e", 0, 0.25, 0.2035]]}}, "values": {"formation_energy_eV_per_atom": -0.325, "energy_above_hull_meV_per_atom": 0, "cohesive_energy_eV_per_atom": 2.83, "band_gap_eV": 0.0, "states_at_fermi_level_per_eV_per_atom": 0.22, "unenhanced_sommerfeld_coefficient_mJ_per_K2_per_mol_of_atoms": 0.52, "density_g_per_cm3": 5.67, "volume_Å3_per_atom": 21.03, "magnetic_order": "none", "formation_energy_with_spin_orbit_eV_per_atom": -0.326, "band_gap_with_spin_orbit_eV": 0.0, "states_at_fermi_level_with_spin_orbit_per_eV_per_atom": 0.22, "dimensions_of_bonding": 3, "is_polar": false, "nearest_neighbours_Å": {"Li–Ag": 2.74, "Ag–Sn": 2.78}, "neighbours": {"Li": "2 Ag at 2.74 Å, 7 Sn (2 at 3.00, 1 at 3.09 and 4 at 3.23 Å) and 2 Li at 3.05 Å", "Ag": "4 Li at 2.74 Å and 4 Sn at 2.78 Å", "Sn": "2 Ag at 2.78 Å, 2 Sn at 2.95 Å and 7 Li (2 at 3.00, 1 at 3.09 and 4 at 3.23 Å)"}, "lowest_mixture_of_other_formulas": [{"formula": "Li2AgSn", "space_group": "F-43m", "share_of_atoms": 0.8, "formation_energy_eV_per_atom": -0.373, "structure_is_from": "the Materials Project"}, {"formula": "Sn", "share_of_atoms": 0.2}], "energy_above_that_mixture_meV_per_atom": -27}, "notes_on_the_results": {"notes": ["The relaxed crystal is itself among the listed phases, one from the Materials Project, and the Materials Project or the COD lists a sample in its space group.", "No moments survive from a start with parallel spins."]}, "run_times": {"relaxation_and_ground_state": ["r²SCAN single point, 4 runs (10 atoms): from 10 s (75 k-points, spin-polarised) to 12 s (512 k-points) on 4 vCPUs (AMD EPYC), summing to 43 s.", "r²SCAN relaxation (10 atoms, 243 k-points, 5 steps): 7 s on 16 vCPUs (AMD EPYC).", "r²SCAN single point with band energies (10 atoms, 243 k-points, bands at 127 k-points): 14 s on 16 vCPUs (Intel Xeon).", "r²SCAN single point with density of states (10 atoms, 147 k-points, 1,176-point k-mesh for the density of states): 8 s on 16 vCPUs (AMD EPYC).", "r²SCAN+SOC single point with density of states (10 atoms, 147 k-points, 1,176-point k-mesh for the density of states): 30 s on 16 vCPUs (Intel Xeon).", "Together these used 19 vCPU-minutes."]}}